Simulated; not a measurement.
{"formula": "FrRb2Ga9", "space_group": "I-4m2", "property": "relaxed structure and formation energy", "method": {"name": "r²SCAN", "program": "dft", "known_error": "On alloys and other crystals with few anions or none in our tests, it missed measured formation enthalpies by 0.05 eV per atom and volumes by 1.5% on average."}, "notes": ["A learned potential took the relaxation's first steps, and DFT finished it. No distortion of lower symmetry was looked for, except any that an order of spins or orbitals brings, so the crystal may be unstable against one.", "The values with spin–orbit coupling rest on a further run, with no atom moved. All the others leave it out.", "The hull is built from a list of measured and predicted phases of these elements, in the same method. Most of those were relaxed by a learned potential and then loosely by DFT, which in a few left the potential's cell as it was.", "A label such as Ga1 counts that element's sites, in the structure's order.", "Our list of phases has no other structure of this formula, so none was compared.", "Nearly all the compounds of Fr from which the hull is built are copies of like elements' compounds, so a missing competing phase is likelier than usual.", "Francium has no stable isotope, so this crystal is radioactive."], "caution": "Some of these results are doubtful; see the notes after them.", "values": {"formation_energy_eV_per_atom": -0.2, "energy_above_hull_meV_per_atom": 6, "band_gap_eV": 0.36, "gap_is_direct": false, "least_direct_gap_eV": 0.56, "density_g_per_cm3": 5.56, "volume_Å3_per_atom": 25.44, "magnetic_order": "none", "formation_energy_with_spin_orbit_eV_per_atom": -0.202, "band_gap_with_spin_orbit_eV": 0.35, "least_direct_gap_with_spin_orbit_eV": 0.56, "dimensions_of_bonding": 3, "is_polar": false, "nearest_neighbours_Å": {"Ga–Ga": 2.45, "Fr–Ga": 3.69, "Rb–Rb": 3.69}, "neighbours": {"Fr": "12 Ga (4 at 3.69 and 8 at 3.79 Å) and 4 Rb at 3.73 Å", "Rb": "1 Rb at 3.69 Å, 16 Ga at 3.72 to 4.08 Å and 2 Fr at 3.73 Å", "Ga1": "4 Ga at 2.57 Å and 4 Rb at 3.73 Å", "Ga2": "6 Ga at 2.58 to 2.83 Å, 1 Fr at 3.69 Å and 4 Rb (2 at 3.73 and 2 at 4.08 Å) [2 more Ga at 3.70 to 3.97 Å]", "Ga3": "5 Ga at 2.45 to 2.83 Å, 3 Rb (2 at 3.72 and 1 at 3.86 Å) and 2 Fr at 3.79 Å"}, "lowest_mixture_of_other_formulas": [{"formula": "RbGa3", "space_group": "I-4m2", "share_of_atoms": 0.5, "formation_energy_eV_per_atom": -0.226, "structure_is_from": "the Materials Project"}, {"formula": "Fr2RbGa9", "space_group": "I-4m2", "share_of_atoms": 0.5, "formation_energy_eV_per_atom": -0.187, "structure_is_by_analogy": true}], "energy_above_that_mixture_meV_per_atom": 6}, "structure": {"cell": {"a": 6.322, "c": 15.276}, "sites": [["Fr", "2a", 0, 0, 0], ["Rb", "4f", 0, 0.5, 0.1293], ["Ga", "2b", 0, 0, 0.5], ["Ga", "8i", 0.2076, 0, 0.2255], ["Ga", "8i", 0.3062, 0, 0.3896]], "relaxed_in": "r²SCAN", "before_relaxation": {"source": "a guess, made by putting other elements into another crystal's structure, with its cell estimated from like compounds, by learned potentials and a fit to DFT's volumes", "space_group": "I-4m2", "cell": {"a": 6.342, "c": 15.22}, "sites": [["Fr", "2a", 0, 0, 0], ["Rb", "4f", 0, 0.5, 0.1296], ["Ga", "2b", 0, 0, 0.5], ["Ga", "8i", 0.2089, 0, 0.2222], ["Ga", "8i", 0.3051, 0, 0.3884]]}}, "notes_on_the_results": {"notes": ["With a gap as narrow as this crystal's, r²SCAN can put the wrong valley lowest, as it does in Ge.", "The formation energy is relative to bcc Fr (a calculated form, as the solid has never been made), bcc Rb and α-Ga.", "The relaxed crystal is itself among the listed phases, one built by analogy with a form of CsRb₂Ga₉.", "No moments survive from a start with parallel spins.", "The band gap is indirect, from a point near k = (0.38, 0.1, 1) to the zone-boundary point k = (0.5, 0.5, 0). The least direct gap lies at a point near k = (0.38, 0.38, 1). Here k is in the reciprocal axes of the conventional cell.", "In r²SCAN, a gap as narrow as this crystal's is often half the real one, or less."]}, "run_times": {"relaxation_and_ground_state": ["The learned potential PET-MAD, first guess at the structure, which DFT may not use (12 atoms): 8 s on 4 vCPUs (AMD EPYC).", "r²SCAN single point, 3 runs (12 atoms): from 15 s (36 k-points) to 51 s (147 k-points) on 4 vCPUs (Intel Xeon), summing to 1.8 min.", "r²SCAN relaxation (12 atoms, 75 k-points, 6 steps): 1.8 min on 4 vCPUs (Intel Xeon).", "r²SCAN single point with band energies, 3 runs (12 atoms, 75 k-points): from 29 s (bands at 66 k-points) to 31 s (bands at 83 k-points) on 16 vCPUs (Intel Xeon), summing to 91 s.", "r²SCAN single point with band energies (12 atoms, 75 k-points, bands at 12 k-points): 33 s on 4 vCPUs (Intel Xeon).", "r²SCAN+SOC single point with band energies (12 atoms, 36 k-points, bands at 10 k-points): 77 s on 16 vCPUs (Intel Xeon).", "Together these used 62 vCPU-minutes."]}}